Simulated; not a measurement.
{"formula": "K2ReF7", "space_group": "C2/c", "property": "effective masses", "method": {"name": "r²SCAN without spin–orbit coupling or phonons, as the bare bands' conductivity masses, averaged over each edge's carriers at 300 K", "program": "The DFT code and BoltzTraP2 26.3.1"}, "notes": ["A carrier's mass is the harmonic mean over directions.", "The distance to the next band is the least at one k-point, among the states within 0.1 eV of the edge.", "Spin–orbit coupling on its heavy atoms can change the masses markedly.", "The moments are held in their order, which a real crystal may have lost at 300 K. Another order, even of nearly the same energy, can halve or double a heavy mass.", "Values are capped at 50 mₑ. A heavier mass is only rough, and the interpolation's noise can make it far too light.", "Coordinates of k are in the reciprocal axes of the conventional cell.", "The remaining notes are on the crystal's structure and ground state.", "With spin–orbit coupling a gap in r²SCAN is usually too narrow, so it needn't be nearer the real one than the gap without.", "The magnetic orders were compared without spin–orbit coupling, which is strong on Re, and can change which is lowest.", "r²SCAN can choose the wrong magnetic order, or give one to a crystal that really has none."], "caution": "Some of these results are doubtful; see the notes after them.", "structure": {"cell": {"a": 13.401, "b": 6.344, "c": 9.728, "beta": 132.13}, "sites": [["K", "8f", 0.1552, 0.1633, 0.2334], ["Re", "4e", 0, 0.7003, 0.25], ["F", "4e", 0, 0.3938, 0.25], ["F", "8f", 0.0809, 0.0472, 0.9087], ["F", "8f", 0.1055, 0.3005, 0.6789], ["F", "8f", 0.1564, 0.3911, 0.9968]], "relaxed_in": "r²SCAN", "starting_structure": "a calculated one from the Alexandria database"}, "values": {"electron_mass_mₑ": "over 50", "electron_masses_by_direction_mₑ": {"along b": 48, "at 5° from a": "over 50", "at 5° from the normal to the ab plane": "over 50"}, "electron_density_of_states_mass_mₑ": 29, "effective_density_of_conduction_states_at_300_K_per_cm3": 3.9e+21, "conduction_bottom_at": "zone-boundary point k = (0.5, 0.5, 0)", "distance_to_the_next_conduction_band_of_its_spin_eV": 0.08, "hole_mass_mₑ": "over 50", "hole_masses_by_direction_mₑ": {"normal to the ab plane": "over 50", "along b": "over 50", "along a": "over 50"}, "hole_density_of_states_mass_mₑ": 30, "effective_density_of_valence_states_at_300_K_per_cm3": 4.2e+21, "valence_top_at": "Γ", "distance_to_the_next_valence_band_of_its_spin_eV": 0.1}, "ground_state": {"method": "r²SCAN", "program": "dft", "energy_above_hull_meV_per_atom": 30, "magnetic_order": "antiferromagnetic", "kind_of_order_is_decided_in_this_method": false}, "notes_on_the_results": {"notes": ["Electrons, whose edge lies at the zone-boundary point k = (0.5, 0.5, 0): 47.5 mₑ along b, 11000 at 5° from a and over 14000 at 5° from the normal to the ab plane, with a harmonic mean of 140. Their density-of-states mass, with all bands and valleys, is 28.9 mₑ. At the edge's own wavevector, the next band of its spin lies 0.11 eV higher. Among the states within 0.1 eV of the edge, that vertical distance falls to about 0.08 eV.", "Holes, whose edge lies at Γ: 250 mₑ normal to the ab plane, 470 along b and 1100 along a, with a harmonic mean of 430. Their density-of-states mass, with all bands and valleys, is 30.2 mₑ. At the edge's own wavevector, the next band of its spin lies 0.12 eV lower. Among the states within 0.1 eV of the edge, that vertical distance falls to about 0.10 eV.", "The gap of these bands, 2.16 eV, is well under HSE06's, 3.63, so their edges may be other states than the real ones, or have other shapes.", "The remaining notes are on the crystal's structure and ground state.", "The crystal lies 30 meV per atom above another structure of this formula, one built by analogy with a form of K₂NbF₇, in space group P2_1/c.", "The magnetic order is undecided, since the lowest states are too close to rank with confidence.", "The gap depends on the order: in r²SCAN and on the same k-points, another state, with a net moment of 2.0 μB per formula unit, has a gap that is 0.06 eV narrower.", "Without a U, the gap in r²SCAN of a compound with moments on an open d shell can be several times too narrow."], "on_the_method": {"known_error": "We have no test on magnets or on bands as narrow as its electrons' and holes', whose masses depend strongly on the functional, and whose real carriers often hop as small polarons."}}, "run_times": {"this_property": ["r²SCAN single point with band energies, 4 runs (20 atoms, 144 k-points, spin-polarised): from 45 s (bands at 55 k-points) to 3.7 min (bands at 320 k-points) on 16 vCPUs (Intel Xeon), summing to 8.4 min.", "BoltzTraP2, band interpolation and Boltzmann transport (20 atoms, 8 bands, 55 irreducible k-points): 6 s on 4 vCPUs (AMD EPYC).", "Together these used 2.3 vCPU-hours."]}}